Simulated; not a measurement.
{"formula": "Ag2PoS3", "space_group": "Cc", "property": "relaxed structure and formation energy", "method": {"name": "r²SCAN", "program": "our DFT code", "known_error": "On compounds other than oxides and halides in our tests, it missed measured formation enthalpies by 0.06 eV per atom and volumes by 1.6% on average."}, "notes": ["A learned potential took the relaxation's first steps, and DFT finished it. No distortion of lower symmetry was looked for, except any that an order of spins or orbitals brings, so the crystal may be unstable against one.", "The values with spin–orbit coupling rest on a further run, with no atom moved. All the others leave it out. In our tests on six compounds, our DFT code and VASP differed by 0.01 eV per atom on average in the coupling's effect on the formation energy.", "The hull is built from a list of measured and predicted phases of these elements, in the same method. Most of those were relaxed by a learned potential and then loosely by DFT, which in a few left the potential's cell as it was.", "In our tests the cohesive energies of 22 transition metals missed by 0.4 eV per atom on average, and a compound carries its elements' errors in proportion.", "Without spin–orbit coupling, which lowers free atoms of Tl, Pb, Bi and Po, the cohesive energy is too high.", "The density takes Po's mass number as 209.", "A label such as Ag1 counts that element's sites, in the structure's order.", "Our list of phases has no other structure of this formula, so none was compared.", "Nearly all the compounds of Po from which the hull is built are copies of like elements' compounds, so a missing competing phase is likelier than usual.", "Polonium has no stable isotope, so this crystal is radioactive.", "Its two gaps alone don't show whether spin–orbit coupling has inverted the bands.", "Without spin–orbit coupling, the gap in r²SCAN of a compound of Pb, Bi or Po can be far wider than the real one, as it is in PbTe and Bi₂Te₃.", "With spin–orbit coupling a gap in r²SCAN is usually too narrow, unless the bands are inverted, so it needn't be nearer the real one than the gap without."], "values": {"formation_energy_eV_per_atom": -0.097, "energy_above_hull_meV_per_atom": 0, "cohesive_energy_eV_per_atom": 2.89, "band_gap_eV": 1.05, "gap_is_direct": false, "least_direct_gap_eV": 1.17, "density_g_per_cm3": 6.28, "volume_Å3_per_atom": 22.95, "magnetic_order": "none", "formation_energy_with_spin_orbit_eV_per_atom": -0.041, "band_gap_with_spin_orbit_eV": 0.45, "least_direct_gap_with_spin_orbit_eV": 0.57, "dimensions_of_bonding": 3, "is_polar": true, "nearest_neighbours_Å": {"Ag–S": 2.49, "Po–S": 2.5}, "neighbours": {"Ag1": "5 S at 2.54 to 3.11 Å [distorted AgS₅ square pyramid; 1 more S at 3.51 Å]", "Ag2": "4 S at 2.49 to 2.78 Å [AgS₄, with angles of 94 to 150°]", "Po": "6 S (3 at 2.50 to 2.56 and 3 at 3.03 to 3.24 Å) [PoS₆ octahedron, uneven bonds, angles 73 to 102°]", "S1": "2 Ag at 2.49 and 2.60 Å and 2 Po at 2.50 and 3.03 Å", "S2": "3 Ag (1 at 2.54, 1 at 2.62 and 1 at 2.72 Å) and 2 Po at 2.56 and 3.24 Å", "S3": "4 Ag at 2.54 to 3.11 Å and 2 Po at 2.55 and 3.12 Å"}, "shortest_distances_of_other_pairs_Å": {"Ag–Ag": 3.64, "Ag–Po": 3.87}, "lowest_mixture_of_other_formulas": [{"formula": "AgS2", "space_group": "Pa-3", "share_of_atoms": 0.667, "formation_energy_eV_per_atom": -0.08, "structure_is_by_analogy": true}, {"formula": "Po", "space_group": "P3_221", "share_of_atoms": 0.167, "formation_energy_eV_per_atom": -0.033, "lies_below_the_elements_reference": true, "structure_is_by_analogy": true}, {"formula": "Ag2S", "space_group": "Cmcm", "share_of_atoms": 0.167, "formation_energy_eV_per_atom": -0.125, "structure_is_from": "the Materials Project"}], "energy_above_that_mixture_meV_per_atom": -17}, "structure": {"cell": {"a": 7.054, "b": 11.594, "c": 7.913, "beta": 121.67}, "sites": [["Ag", "4a", 0, 0.0066, 0], ["Ag", "4a", 0.0132, 0.3071, 0.5202], ["Po", "4a", -0.0094, 0.3431, -0.0013], ["S", "4a", 0.4279, 0.0177, 0.1493], ["S", "4a", 0.4142, 0.3648, 0.1952], ["S", "4a", 0.4765, 0.3056, 0.7292]], "relaxed_in": "r²SCAN", "before_relaxation": {"source": "a guess, made by putting other elements into another crystal's structure, with its cell estimated from like compounds, by learned potentials and a fit to DFT's volumes", "space_group": "Cc", "cell": {"a": 6.921, "b": 11.707, "c": 7.972, "beta": 114.58}, "sites": [["Ag", "4a", 0, 0.0408, 0], ["Ag", "4a", 0.0736, 0.2958, 0.5469], ["Po", "4a", 0.0241, 0.3559, 0.0151], ["S", "4a", 0.4137, 0.0318, 0.1245], ["S", "4a", 0.4197, 0.3809, 0.1796], ["S", "4a", 0.4847, 0.2922, 0.7293]]}}, "notes_on_the_results": {"notes": ["Through its 5 S, Ag1 shares edges with 3 Ag and 3 Po, and corners with 5 Ag (Ag–S–Ag 91 to 161°) and 4 Po. Through its 4 S, Ag2 shares edges with 1 Ag and 2 Po, and corners with 7 Ag (Ag–S–Ag 91 to 161°) and 4 Po. Through its 6 S, Po shares edges with 5 Ag and 2 Po, and corners with 8 Ag and 2 Po (Po–S–Po 153°).", "The formation energy is relative to fcc Ag, simple cubic Po and orthorhombic S₈.", "No moments survive from a start with parallel spins.", "The band gap is indirect, from Γ to a point near k = (0.4, 1, −0.21). The least direct gap lies at Γ. Here k is in the reciprocal axes of the conventional cell."]}, "run_times": {"relaxation_and_ground_state": ["The learned potential PET-MAD, first guess at the structure, which DFT may not use (12 atoms): 10 s on 4 vCPUs (AMD EPYC).", "Our DFT code, r²SCAN single point, 3 runs (12 atoms): from 16 s (3×3×3 k-mesh) to 87 s (32 k-points, spin-polarised) on 4 vCPUs (Intel Xeon), summing to 2.8 min.", "Our DFT code, r²SCAN relaxation, 2 runs (12 atoms, 32 k-points): 49 s (2 steps) and 7.5 min (21 steps) on 4 vCPUs (Intel Xeon).", "Our DFT code, r²SCAN single point with band energies (12 atoms, 32 k-points, bands at 84 k-points): 30 s on 16 vCPUs (Intel Xeon).", "Our DFT code, r²SCAN single point with band energies, 3 runs (12 atoms, 32 k-points): from 34 s (bands at 11 k-points) to 76 s (bands at 56 k-points) on 4 vCPUs (Intel Xeon), summing to 2.5 min.", "Our DFT code, r²SCAN+SOC single point with band energies, 2 runs (12 atoms, 3×3×3 k-mesh): 24 s (bands at 13 k-points) and 9.6 min (with a search for the band edges over many further k-points) on 16 vCPUs.", "Together these used 3.7 vCPU-hours."]}}